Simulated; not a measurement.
{"formula": "Ba2TiSe4", "space_group": "P2_1/m", "property": "lattice thermal conductivity", "of": {"temperature_K": 600}, "method": {"name": "the phonons' Boltzmann equation with three-phonon, four-phonon and isotope scattering, and wave-like tunnelling between branches, on forces from r²SCAN+rVV10", "program": "The DFT code, phono3py 4.13 and FourPhonon 1.3, with our own scripts for the force constants", "known_error": "In our test of r²SCAN near 300 K on 7 crystals with such strongly damped phonons, it was typically a factor of 1.4 from the measured value, and mostly too low."}, "notes": ["The crystal is taken as perfectly ordered, and any mixing of its elements on one kind of site, as in a solid solution, would usually lower the conductivity, and greatly if their masses differ widely.", "The conductivity is a mean over directions, for the perfect lattice as it is at 0 K, whether or not that survives to this temperature.", "The force constants were fitted to the forces in 100 randomly displaced supercells, with Born charges found by perturbation theory with r²SCAN.", "The strongest bonds set the cubic forces' share, which says little of a loosely held atom.", "The carriers' medians are weighted by the heat that each mode carries, and that of the free path needn't be the product of the other two. These medians follow whichever modes still carry the heat, so more scattering can raise them.", "Branches are counted from the lowest at each wavevector.", "The phonons' mesh has 567 wavevectors, and a listed mode's share of the heat is that of all its equivalent wavevectors together. The modes nearest Γ also stand for the longer waves that the mesh misses, so their shares, and those of the lowest frequencies, depend on the mesh. The four-phonon rates are sampled at random, so the lifetime and share of a mode that is scattered mostly that way can be far off.", "Tunnelling between branches is in the conductivity, and is left out of the shares of the heat and of the medians.", "An element's sites are numbered in the order in which the structure lists them.", "Wavevectors q are in the reciprocal axes of the conventional cell.", "The remaining notes are on the crystal's structure and ground state.", "The gap in r²SCAN+rVV10 is typically 20 to 30% too narrow, by our tests."], "caution": "Some of these results are doubtful; see the notes after them.", "structure": {"cell": {"a": 7.06, "b": 7.023, "c": 9.27, "beta": 109.28}, "sites": [["Ba", "2e", 0.2087, 0.25, 0.0408], ["Ba", "2e", 0.2935, 0.25, 0.5792], ["Ti", "2e", 0.791, 0.25, 0.2096], ["Se", "2e", 0.5793, 0.25, 0.3633], ["Se", "2e", 0.6269, 0.25, 0.9398], ["Se", "4f", 0.0157, 0.5088, 0.2754]], "relaxed_in": "r²SCAN+rVV10", "starting_structure": "a calculated one from the Alexandria database"}, "values": {"conductivity_W_per_m_K": 0.47, "conductivity_by_axis_W_per_m_K": {"a": 0.45, "b": 0.44, "c": 0.55}, "principal_conductivities_W_per_m_K": [0.43, 0.44, 0.55], "isotopically_pure_conductivity_W_per_m_K": 0.48, "conductivity_in_100_nm_grains_W_per_m_K": 0.43, "conductivity_by_axis_within_one_100_nm_grain_W_per_m_K": {"a": 0.4, "b": 0.42, "c": 0.48}, "frequency_below_which_heat_is_carried_in_100_nm_grains_cm-1": {"50%": 30, "90%": 109}, "percent_of_heat_by_the_lowest_three_branches_in_100_nm_grains": 72, "lattice_thermal_diffusivity_mm2_per_s": 0.36, "isochoric_heat_capacity_MJ_per_m3_K": 1.32, "heat_carriers": {"median_free_path_nm": 6.9, "median_speed_km_per_s": 1.8, "median_lifetime_ps": 3.4, "percent_of_heat_capacity_that_carries_half_the_heat": 0.77}, "frequency_below_which_heat_is_carried_cm-1": {"50%": 27, "90%": 104}, "percent_of_heat_by_frequency_cm-1": {"0 to 20": 32, "20 to 40": 40, "40 to 60": 9, "60 to 80": 4, "80 to 100": 4, "100 to 120": 4, "120 to 140": 3, "over 140": 4}, "percent_of_heat_by_branch": {"1": 30, "2": 22, "3": 23, "4": 2, "5": 1, "6": 1, "7 to 42": 21}, "modes_that_carry_the_most_heat": [{"branch": 1, "at": "q = (1/9, 0, −1/7)", "equivalent_wavevectors": 2, "frequency_cm-1": 8, "speed_km_per_s": 2.0, "lifetime_ps": 40, "percent_of_heat": 3.1}, {"branch": 3, "at": "q = (0, 0, 1/7)", "equivalent_wavevectors": 2, "frequency_cm-1": 20, "speed_km_per_s": 3.6, "lifetime_ps": 12, "percent_of_heat": 2.9}, {"branch": 3, "at": "q = (1/9, 0, 0)", "equivalent_wavevectors": 2, "frequency_cm-1": 15, "speed_km_per_s": 2.7, "lifetime_ps": 20, "percent_of_heat": 2.8}, {"branch": 3, "at": "q = (1/9, 0, −1/7)", "equivalent_wavevectors": 2, "frequency_cm-1": 25, "speed_km_per_s": 3.9, "lifetime_ps": 9.1, "percent_of_heat": 2.7}, {"branch": 2, "at": "q = (0, 0, 1/7)", "equivalent_wavevectors": 2, "frequency_cm-1": 11, "speed_km_per_s": 2.8, "lifetime_ps": 16, "percent_of_heat": 2.4}, {"branch": 3, "at": "q = (0, 1/9, 1/7)", "equivalent_wavevectors": 4, "frequency_cm-1": 25, "speed_km_per_s": 3.2, "lifetime_ps": 5.7, "percent_of_heat": 2.0}, {"branch": 3, "at": "q = (1/9, 1/9, −1/7)", "equivalent_wavevectors": 4, "frequency_cm-1": 29, "speed_km_per_s": 3.4, "lifetime_ps": 4.6, "percent_of_heat": 1.8}, {"branch": 2, "at": "q = (0, 1/9, 0)", "equivalent_wavevectors": 2, "frequency_cm-1": 10, "speed_km_per_s": 1.9, "lifetime_ps": 19, "percent_of_heat": 1.4}], "heat_capacity_weighted_anharmonic_linewidth_percent_of_frequency": 7.8, "that_linewidth_without_four_phonon_scattering_percent": 4.1, "cubic_forces_at_classical_thermal_displacements_percent_of_harmonic": 26, "four_phonon_percent_of_heat_carrying_phonons_scattering": 21, "tunnelling_percent_of_conductivity": 33}, "ground_state": {"method": "r²SCAN+rVV10", "program": "dft", "energy_above_hull_meV_per_atom": 0, "magnetic_order": "none"}, "notes_on_the_results": {"notes": ["The direction of the lowest principal value lies along the normal to b and c.", "The conductivity would be 26% higher without four-phonon scattering, and unchanged in the relaxation-time approximation.", "Our own correction for the longest sound waves, which phono3py's mesh samples poorly, gives 9% of the conductivity.", "The grains' walls are taken to scatter every phonon. The conductivity in grains includes 0.16 W/(m K) of tunnelling, which was calculated again with the walls' scattering added to the modes' widths. The values by axis within one grain include tunnelling.", "Tunnelling isn't calculated again for the mean values without four-phonon scattering and with one isotope of each element, but is held at 0.16 W/(m K).", "By the fitted force constants, the lowest optical mode at Γ is 44 cm⁻¹, moving the atoms mostly along b, with 73% of its kinetic energy on Se (46% on Se2 and 15% on Se3) and 26% on Ba (18% on Ba1); and the lowest mode of the waves that double the cell, at q = (1/2, 0, 1/2), is 18 cm⁻¹, with 50% of its kinetic energy on Se (24% on Se3 and 16% on Se2) and 42% on Ba (25% on Ba2 and 17% on Ba1). Under 40 cm⁻¹ the fit can be off by tens of cm⁻¹, and can hide a weak instability. A mode can be low because its atoms are heavy, so these shares needn't show which atom is held most loosely.", "At 600 K its phonons are strongly damped. Heat then also shifts their frequencies, which is left out, and can change the value by a third or more.", "A separate calculation of its harmonic spectrum, by frozen waves, found no imaginary mode at its own wavevectors."]}, "run_times": {"this_property": ["Drawing of randomly displaced supercells: 1 s on 4 vCPUs (Intel Xeon).", "r²SCAN+rVV10 single point, 104 runs: from 11 s (42 atoms, 4 k-points) to 56 s (70 atoms, 12 k-points) on 16 vCPUs, summing to 40 min.", "r²SCAN DFPT permittivity and Born charges with their ground state (14 atoms, 36 k-points, further k-points of its own for the field's response): 55 s on 16 vCPUs (AMD EPYC).", "phono3py and FourPhonon, phonon Boltzmann transport with three-phonon scattering and randomly sampled four-phonon processes, after a fit of force constants to given forces (14 atoms, 567 three-phonon q-points): 7.1 min on 16 vCPUs (AMD EPYC).", "Together these used 13 vCPU-hours."]}}